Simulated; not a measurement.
{"conductor": "Al (fcc)", "space_group": "Fm-3m (225)", "shape": "a free-standing wire along [100]", "atoms_in_the_bare_cut's_repeat": "Al15", "nominal_diameter_nm_at_r²SCAN's_lattice": 0.87, "series": ["The wires of Al (fcc) along [100]", "Conductors' bare wires of about 0.8 nm in diameter"], "about": "The ballistic conductance counts the channels that are open along the current, with the atoms at rest. It's the most that this perfect periodic structure could pass, with ideal contacts, and isn't a resistivity: a real line conducts far less once it's longer than a mean free path, and roughness can scatter its surface's states most.", "method": "Plane-wave PAW DFT in VASP, in r²SCAN, PBEsol and RPBE, at 450 eV, with the datasets Al, about 11 Å of vacuum and no dipole correction. The structure is r²SCAN's, and in PBEsol and RPBE it's scaled evenly to that method's own bulk volume, without being relaxed again. The self-consistent run, which gives the work function, has a Gaussian smearing of 0.06 eV, and k-points that span 60 Å or more. In its fixed potential we took the bands and their slopes at 44 k-points in r²SCAN, on a mesh that is 3 times as fine near the Fermi level. Our own script then continued each level linearly across its cell of that mesh, found the chemical potential at 300 K, and averaged the number of open channels over the electrons' energies. The bulk's values are calculated likewise, along the same direction. The nominal diameter and cross-section are those of a cylinder that holds the conductor's atoms at the bulk's mean volume for an atom. The excess energy is at 0 K, over as much of the bulk crystal as its atoms make. 1 fΩ m² is 10⁻¹⁵ Ω m², and one quantum is 77.5 µS.", "structure_found_by": "Of the round cuts of about this diameter through the crystal, we took the one that breaks the fewest bonds for its girth, by a count of bonds and not by DFT. It keeps r²SCAN's bulk lattice along its axis, in the shortest repeat. PBEsol relaxed all its atoms, both as cut and from a shaken start with no symmetry. The shaken one ended no lower, to within 6 meV, so r²SCAN then relaxed the other. Longer repeats and other packings weren't searched, so it needn't be the lowest form, and a real wire might reconstruct or break up. r²SCAN's relaxation has 0.1 eV of smearing, and k-points that span 40 Å or more. With those it also tried a start with parallel moments and one with mixed signs. No moment of 0.1 μB stayed that lowers the cell by 3 meV, so the final runs start with no spin. r²SCAN was also searched again with its final run's settings, from parallel and mixed moments, and the lowest settled state is taken if it's over 3 meV lower, in that method alone and with no further relaxation.", "tests": "Our sums gave free electrons' exact conductance within 1% in one, two and three dimensions, but they can miscount at a node or a small gap, usually upwards, unless the mesh there is very fine. Several metals' bulk conductances are within about 1% of those that a second code, our DFT code, gave by another method, and CoSi's and CuAl2's within 3%. A finer mesh moved most tested bulks' by at most about 1%. In six wires, of Cu, Ru, Mo, NiAl, CoSi and NbAs, a cutoff of 600 eV, 5 Å more vacuum or denser k-points in the self-consistent run moved r²SCAN's conductance by at most 1.3%, its excess energy by 0.2% and its work function by 0.09 eV (2%). Two other settings matter more. ", "lab_check": "The conductance hasn't been checked against measurements. The work functions missed our check, on 24 clean faces of ten elements, in films of 1.5 nm or more, against Derry, Kern and Worth's recommended values (as arXiv:1902.07811 quotes them). On average r²SCAN's were 0.28 eV (5.9%) off, PBEsol's 0.20 eV (4.2%) and RPBE's 0.41 eV (8.7%), mostly too low, where our mark was 5%. Their changes between faces were 38 to 43% off, against a mark of 35%, though about 89% had the right sign.", "results": {"r²SCAN": {"ballistic_conductance_along": {"[100]": {"in_quanta_of_2e2_over_h": 8.62, "per_area_of_the_cross_section_per_fOhm_m2": 1.12, "the_bulk's_per_fOhm_m2": 1.48, "over_the_bulk's": 0.759, "quanta_with_the_chemical_potential_shifted_by_eV": {"-0.2": 8.79, "-0.1": 8.23, "+0.1": 7.62, "+0.2": 8.08}, "conductivity_over_the_bulk's_if_all_states_had_one_lifetime": 0.538}}, "density_of_states_at_the_chemical_potential_per_eV_and_atom_of_the_conductor": 0.503, "the_bulk's_density_of_states": 0.375, "work_function_eV": 4.29, "excess_energy_eV_per_atom": 0.576, "excess_energy_per_nominal_surface_J_m2": 1.27}, "PBEsol": {"lengths_scaled_by": 1.0072, "ballistic_conductance_along": {"[100]": {"in_quanta_of_2e2_over_h": 8.02, "per_area_of_the_cross_section_per_fOhm_m2": 1.03, "the_bulk's_per_fOhm_m2": 1.55, "over_the_bulk's": 0.663, "quanta_with_the_chemical_potential_shifted_by_eV": {"-0.2": 8.64, "-0.1": 8.55, "+0.1": 7.59, "+0.2": 7.99}, "conductivity_over_the_bulk's_if_all_states_had_one_lifetime": 0.451}}, "density_of_states_at_the_chemical_potential_per_eV_and_atom_of_the_conductor": 0.501, "the_bulk's_density_of_states": 0.405, "work_function_eV": 4.25, "excess_energy_eV_per_atom": 0.587, "excess_energy_per_nominal_surface_J_m2": 1.27}, "RPBE": {"lengths_scaled_by": 1.0187, "ballistic_conductance_along": {"[100]": {"in_quanta_of_2e2_over_h": 7.74, "per_area_of_the_cross_section_per_fOhm_m2": 0.968, "the_bulk's_per_fOhm_m2": 1.53, "over_the_bulk's": 0.634, "quanta_with_the_chemical_potential_shifted_by_eV": {"-0.2": 8.49, "-0.1": 8.37, "+0.1": 7.24, "+0.2": 7.8}, "conductivity_over_the_bulk's_if_all_states_had_one_lifetime": 0.418}}, "density_of_states_at_the_chemical_potential_per_eV_and_atom_of_the_conductor": 0.528, "the_bulk's_density_of_states": 0.411, "work_function_eV": 4.18, "excess_energy_eV_per_atom": 0.473, "excess_energy_per_nominal_surface_J_m2": 1.0}}, "agreement_on_the_conductance_per_area": {"[100]": {"range_across_methods_as_percent_of_their_mean": 15, "it_is": "below the bulk's in every method"}}, "inside_the_wire": {"about": "In r²SCAN. The shares of the conductance along [100] weigh each state by its projections on the atoms' spheres, which favour d orbitals.", "a_bond_joins_atoms_of_the_ideal_cut_within_A": 3.38, "percent_of_the_bulk's_bonds_lost": 32, "mean_change_in_a_bond's_length_percent": -1.1, "widest_distance_across_between_nuclei_A": 8.2, "percent_of_atoms_that_lost_a_bond": 80, "percent_of_the_conductance_on_those": 85}, "structure_in_r²SCAN": {"repeat_A": [[3.9884, 0.0, 0.0]], "currents'_directions": {"[100]": [1.0, 0.0, 0.0]}, "atoms_A": [["Al", 0.0, 3.799, 8.444], ["Al", 1.994, 5.113, 7.074], ["Al", 1.994, 5.113, 9.813], ["Al", 0.0, 6.545, 8.444], ["Al", 1.994, 2.345, 6.988], ["Al", 1.994, 2.345, 9.9], ["Al", 0.0, 3.702, 5.645], ["Al", 0.0, 3.701, 11.242], ["Al", 0.0, 6.641, 5.658], ["Al", 0.0, 6.641, 11.23], ["Al", 0.0, 1.135, 8.444], ["Al", 1.994, 7.837, 7.062], ["Al", 1.994, 7.837, 9.826], ["Al", 1.994, 5.185, 4.358], ["Al", 1.994, 5.185, 12.53]]}, "run_times": ["r²SCAN relaxation of a bulk crystal, in VASP, 2 runs (1 atoms): 12 to 28 s each on 16 vCPUs (AMD EPYC).", "r²SCAN bands of a bulk crystal, in VASP (1 atoms): 173 s on 16 vCPUs (AMD EPYC).", "PBEsol relaxation of a bulk crystal, in VASP, 2 runs (1 atoms): 6 to 7 s each on 16 vCPUs (AMD EPYC).", "PBEsol bands of a bulk crystal, in VASP (1 atoms): 65 s on 16 vCPUs (AMD EPYC).", "RPBE relaxation of a bulk crystal, in VASP, 2 runs (1 atoms): 6 to 8 s each on 16 vCPUs (AMD EPYC).", "RPBE bands of a bulk crystal, in VASP (1 atoms): 56 s on 16 vCPUs (AMD EPYC).", "PBEsol relaxation of a wire, in VASP, 2 runs (15 atoms): 44 to 64 s each on 32 vCPUs (AMD EPYC).", "r²SCAN relaxation of a wire, in VASP (15 atoms): 256 s on 32 vCPUs (AMD EPYC).", "r²SCAN single point of a wire, in VASP, 4 runs (15 atoms): 155 to 260 s each on 32 vCPUs (Intel Xeon).", "r²SCAN bands of a wire, in VASP (15 atoms): 499 s on 32 vCPUs (Intel Xeon).", "r²SCAN single point of a bulk crystal, in VASP (1 atoms): 42 s on 16 vCPUs (AMD EPYC).", "PBEsol bands of a wire, in VASP (15 atoms): 142 s on 32 vCPUs (Intel Xeon).", "PBEsol single point of a bulk crystal, in VASP (1 atoms): 12 s on 16 vCPUs (AMD EPYC).", "RPBE bands of a wire, in VASP (15 atoms): 133 s on 32 vCPUs (AMD EPYC).", "RPBE single point of a bulk crystal, in VASP (1 atoms): 36 s on 16 vCPUs (Intel Xeon)."]}